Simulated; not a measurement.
{"formula": "BaAg5In7", "space_group": "Imm2", "property": "optical response and colour of a metal", "method": {"name": "r²SCAN", "program": "dft", "known_error": "In our tests on 21 metals, its reflectance near 633 nm missed the measured one by 4 percentage points in the median, but by 19 to 28 in copper, TiN and AuAl₂, and in an earlier test by 38 in VN."}, "notes": ["The spectrum is that of independent particles, without local fields or spin–orbit coupling. The free electrons' damping isn't calculated, but taken as 0.1 eV. The transitions between bands are smeared by 0.1 eV, and their lifetimes, which would smooth peaks and dips, are left out.", "A reflectance is a flat surface's at normal incidence, and the colour is that of its mirror reflection in daylight. They and ε are means over polarisations. The film is free-standing and has that mean ε, and the sunlight is AM1.5G. The sphere is far smaller than the wavelength, and a value for a range is a mean over photon energy.", "r²SCAN puts the filled d bands of Ag too high, so any transitions from them begin too low, in a true metal by some tenths of an eV.", "The lowest plasmon is taken as the first energy at which ε₁ rises through zero with an ε₂ under 2, or under 5 if that zero is sharp. The strongest peak of energy loss can lie far higher. Over 8 eV ε₁ often grazes zero, so the plasmon can be many eV wide, and another zero could have counted. Its energy hasn't been tested against measurement."], "values": {"unscreened_plasma_energy_of_free_electrons_eV": 4.63, "least_unscreened_plasma_energy_over_polarisations_eV": 4.51, "polarisation_of_plasmon_and_onset": "none, as they are those of the mean ε", "lowest_plasmon_eV": 10.06, "interband_onset_eV": null, "reflectance_percent": {"450 nm": 71, "550 nm": 74, "633 nm": 75, "650 nm": 75}, "permittivity_at_633_nm": {"ε1": -20, "ε2": 24}, "interband_ε2": {"0.5 eV": 111, "0.75 eV": 81, "1 eV": 64, "1.25 eV": 52, "1.5 eV": 41, "2 eV": 22, "3 eV": 9.9, "5 eV": 2.9}, "plasmonic_quality_−ε1/ε2_at_633_nm": 0.87, "colour_CIELAB": {"L*": 89, "a*": 0, "b*": 2, "C*": 2}, "sunlight_absorbed_by_an_opaque_piece_percent": 25, "daylight_through_a_10_nm_film_percent": 18, "width_of_hyperbolic_range_eV": 0.0, "absorption_of_a_small_sphere_in_water_um2_per_um3": {"400 to 700 nm": 12, "700 to 1350 nm": 2.6}, "mean_interband_ε2_from_800_to_2500_nm": 67}, "structure": {"cell": {"a": 5.878, "b": 10.063, "c": 9.997}, "sites": [["Ba", "2a", 0, 0, 0], ["Ag", "2b", 0, 0.5, 0.2757], ["Ag", "8e", 0.2482, 0.2471, 0.7485], ["In", "2a", 0, 0, 0.351], ["In", "2a", 0, 0, 0.6515], ["In", "2b", 0, 0.5, 0.7289], ["In", "4d", 0, 0.288, 0.4932], ["In", "4d", 0, 0.3495, 0.0085]], "relaxed_in": "r²SCAN", "starting_structure": "a calculated one from the Alexandria database"}, "ground_state": {"method": "r²SCAN", "program": "dft", "energy_above_hull_meV_per_atom": 26, "magnetic_order": "none"}, "notes_on_the_results": {"notes": ["The free electrons' plasma energy is 4.63 eV (4.7 along a, 4.6 along b and 4.5 along c). With the transitions between bands, the lowest plasmon lies at 10.06 eV, where the mean ε₁ rises through zero and ε₂, with the free electrons' part, is 0.94.", "The mean ε₂ of the transitions between bands is already over 1 at 0.3 eV, the lowest energy that is looked at, so no onset is given. A clear window, in which it stays under 1 just above the plasmon, is looked for only where the plasmon lies under 5 eV.", "At 633 nm, depending on the polarisation, it reflects 78% along a, 73% along b and 74% along c, a contrast of 5 points.", "The absorption of a small sphere of it in water has no strong, clear peak between 0.5 and 5 eV, but rises to 179 μm² per μm³ by 5 eV. The sphere's plasmon needs ε₁ near −3.5 and a small ε₂."]}, "run_times": {"this_property": ["r²SCAN single point with independent-particle optics (13 atoms, 256 k-points, 128-point k-mesh for the optics, 188 bands, k·p interpolation between the k-points): 4.0 min on 4 vCPUs (AMD EPYC)."]}}